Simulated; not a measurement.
{"formula": "Zr3SiC", "space_group": "Cmcm", "property": "phonon-limited electrical resistivity", "method": {"name": "Harmonic phonons and their coupling to the electrons by linear response in r²SCAN, without spin–orbit coupling, and then the Boltzmann equation, whose result our own script scales to the converged plasma energy", "program": "dft", "known_error": "In our tests it gave 0.35 to 1.6 times the measured resistivities of 37 compounds, and typically 0.85 times."}, "notes": ["The mesh of phonons stands for a supercell 11 Å wide. The electrons' smearing of 0.4 eV, with which the phonons were calculated, can hide a weak charge-density wave. For the sums over the Fermi surface, the phonons and their coupling were interpolated onto a much denser mesh.", "The resistivity that is given without an axis is the inverse of the conductivity's mean over directions, the mean free path is a mean too, and the plasma energy a root mean square.", "The mean free path isn't scaled to the converged plasma energy, and its convergence with the mesh for the Fermi surface wasn't checked. With an eighth of the points on the mesh for the Fermi surface, the resistivity comes out within 1%, and the wire's differs by under 1%. The full mesh's density of states is within 3% of the converged one. The phonons' own mesh wasn't refined. At q = (0, 0, 0.5), q = (0, 1, 0), q = (0.5, 0.5, 0) and q = (0.5, 0.5, 0.5) in the reciprocal axes of the cell that is given, where a distortion would double the primitive cell, the phonons are merely interpolated, so an instability there could be missed.", "In our tests on 20 superconductors, λ in r²SCAN was typically 1.5 times the value inferred from experiment."], "values": {"resistivity_300K_microohm_cm": 32, "resistivity_by_axis_300K_microohm_cm": {"a": 18, "b": 52, "c": 48}, "resistivity_rise_300K_percent_per_K": 0.4, "resistivity_77K_microohm_cm": 3.6, "resistivity_of_8nm_wire_along_best_of_three_axes_300K_microohm_cm": 26, "current_weighted_mean_free_path_300K_nm": 4.9, "drude_lifetime_300K_fs": 11, "electronic_thermal_conductivity_by_wiedemann_franz_300K_W_per_m_K": 23, "plasma_energy_eV": 3.8, "plasma_energy_by_axis_eV": {"a": 5.1, "b": 3.0, "c": 3.0}, "root_mean_square_fermi_speed_1e6_m_per_s": 0.43, "states_of_both_spins_at_fermi_level_per_eV_per_atom": 0.51, "electron_phonon_coupling_lambda": 0.39, "transport_electron_phonon_coupling": 0.43, "phonon_energy_below_which_half_of_the_transport_coupling_lies_meV": 22, "phonon_energy_below_which_half_of_the_resistivity_at_77K_lies_meV": 19}, "structure": {"cell": {"a": 3.491, "b": 11.212, "c": 8.821}, "sites": [["Zr", "4c", 0, 0.0583, 0.25], ["Zr", "8f", 0, 0.3689, 0.0512], ["Si", "4c", 0, 0.7489, 0.25], ["C", "4a", 0, 0, 0]], "relaxed_in": "r²SCAN", "starting_structure": "a calculated one from the Alexandria database"}, "ground_state": {"method": "r²SCAN", "program": "dft", "energy_above_hull_meV_per_atom": 29, "magnetic_order": "none"}, "notes_on_the_results": {"notes": ["In μΩ cm, the resistivity is 1207 times the transport coupling, λ_tr, over the square of the plasma energy in eV, times 0.90 for how fully 300 K excites the phonons, and times 1.00 for the rest: the current favours the states that scatter least, and the bands change within kT of the Fermi level. The rise with temperature and the value at 77 K are by Ziman's formula, which at 77 K lay 10 to 80% above the full Boltzmann equation in our tests.", "The wire is a square one along a, the best of three directions at right angles, whose walls scatter every electron diffusely. Wires in other directions may differ: in our two tests on cubic metals, they gave up to 7% more in NiAl, and about twice as much in ReO₃."]}, "run_times": {"this_property": ["r²SCAN single point, 2 runs (10 atoms): 7 s (81 k-points) and 20 s (576 k-points) on 4 vCPUs (Intel Xeon 6975P-C).", "r²SCAN relaxation (10 atoms, 288 k-points, 4 steps): 14 s on 4 vCPUs (AMD EPYC 9R45).", "r²SCAN DFPT electron–phonon coupling with its ground state, Boltzmann resistivity and Eliashberg equations (10 atoms, 270 k-points, 10-point q-mesh, 5,120-point fine k- and q-mesh): 69 min on 60 vCPUs (Intel Xeon).", "Together these used 69 vCPU-hours."]}}